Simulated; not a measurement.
{"formula": "BiCrAsO6", "space_group": "C2", "property": "relaxed structure and formation energy", "method": {"name": "r²SCAN+U (U = 1 eV on Cr)", "program": "dft", "known_error": "On oxides and halides with a U in our tests, it missed measured formation enthalpies by 0.03 eV per atom and volumes by 1% on average. Its competing phases and elements may have used any of our builds. Put on one zero, their energies agreed within 0.13 meV per atom in nine of ten, but about one magnetic run in fifty ended in another state."}, "notes": ["A learned potential took the relaxation's first steps, and DFT finished it. No distortion of lower symmetry was looked for, except any that an order of spins or orbitals brings, so the crystal may be unstable against one.", "The values with spin–orbit coupling rest on a further run, with no atom moved and the spins started along c. All the others leave it out. In our tests on four compounds of Pb, formation energies lay 0.12 eV per atom below measured enthalpies on average without the coupling, and 0.03 below with it.", "The hull is built from a list of measured and predicted phases of these elements, in the same method. Most of those were relaxed by a learned potential and then loosely by DFT, which in a few left the potential's cell as it was.", "The energies of the metals with a U, and of O₂, F₂ and Cl₂, each have a shift that is fitted to measured formation enthalpies.", "A label such as O1 counts that element's sites, in the structure's order.", "Our list of phases has no other structure of this formula, so none was compared.", "Its gap is called direct or indirect in the zone of the magnetic cell, which is twice as large as the crystal's primitive cell and folds its bands.", "r²SCAN+U can choose the wrong magnetic order, or give one to a crystal that really has none."], "caution": "Some of these results are doubtful; see the notes after them.", "values": {"formation_energy_eV_per_atom": -1.67, "energy_above_hull_meV_per_atom": 42, "band_gap_eV": 0.79, "gap_is_direct": false, "least_direct_gap_eV": 0.82, "density_g_per_cm3": 6.72, "volume_Å3_per_atom": 11.85, "magnetic_order": "antiferromagnetic", "kind_of_order_is_decided_in_this_method": true, "net_moment_μB_per_formula_unit": 0.0, "formation_energy_with_spin_orbit_eV_per_atom": -1.609, "band_gap_with_spin_orbit_eV": 0.72, "dimensions_of_bonding": 3, "is_polar": true, "nearest_neighbours_Å": {"As–O": 1.82, "Cr–O": 1.83, "Bi–O": 2.31}, "neighbours": {"Bi": "6 O (2 at 2.31, 2 at 2.37 and 2 at 2.47 Å) [BiO₆ octahedron, angles 86 to 96°]", "Cr": "6 O (2 at 1.83 and 4 at 1.95 Å) [CrO₆ octahedron, angles 75 to 103°]", "As": "6 O (2 at 1.82, 2 at 1.83 and 2 at 1.86 Å) [AsO₆ octahedron, angles 81 to 97°]", "O1": "1 As at 1.82 Å, 1 Cr at 1.95 Å (As–O–Cr 102°) and 1 Bi at 2.37 Å", "O2": "1 As at 1.83 Å, 1 Cr at 1.95 Å (As–O–Cr 98°) and 1 Bi at 2.31 Å", "O3": "1 Cr at 1.83 Å, 1 As at 1.86 Å (Cr–O–As 101°) and 1 Bi at 2.47 Å"}, "shortest_distances_of_other_pairs_Å": {"Bi–Cr": 3.77}, "lowest_mixture_of_other_formulas": [{"formula": "BiAsO4", "space_group": "I4_1/a", "share_of_atoms": 0.667, "formation_energy_eV_per_atom": -1.529, "structure_is_from": "the Materials Project"}, {"formula": "CrO2", "space_group": "P4_2/mnm", "share_of_atoms": 0.333, "formation_energy_eV_per_atom": -2.077, "structure_is_from": "the Materials Project"}], "energy_above_that_mixture_meV_per_atom": 42}, "structure": {"cell": {"a": 5.029, "b": 8.532, "c": 4.974, "beta": 91.23}, "sites": [["Bi", "2a", 0, 0, 0], ["Cr", "2b", 0, 0.6654, 0.5], ["As", "2b", 0, 0.3236, 0.5], ["O", "4c", 0.1253, 0.4847, 0.705], ["O", "4c", 0.1793, 0.1814, 0.7114], ["O", "4c", 0.2002, 0.7993, 0.7089]], "relaxed_in": "r²SCAN+U (U = 1 eV on Cr)", "before_relaxation": {"source": "a calculated one from the Alexandria database", "space_group": "C2", "cell": {"a": 5.102, "b": 8.675, "c": 5.009, "beta": 91.12}, "sites": [["Bi", "2a", 0, 0, 0], ["Cr", "2b", 0, 0.6662, 0.5], ["As", "2b", 0, 0.3255, 0.5], ["O", "4c", 0.1258, 0.4868, 0.7073], ["O", "4c", 0.1789, 0.1829, 0.7128], ["O", "4c", 0.199, 0.8024, 0.7107]]}}, "notes_on_the_results": {"notes": ["Through its 6 O, Bi shares corners with 6 Cr and 6 As. Through its 6 O, Cr shares edges with 3 As, and corners with 6 Bi. Through its 6 O, As shares edges with 3 Cr, and corners with 6 Bi.", "The formation energy is relative to rhombohedral Bi, Cr's fitted energy, black As (not its usual form) and O₂'s fitted energy.", "Occupations of the d shells' natural orbitals, out of 1 for each spin, with U = 1 eV on Cr: Cr, majority 0.97 × 2, 0.42, 0.38, 0.36 and minority 0.33, 0.31, 0.21, 0.13, 0.12.", "The electrons with a U may settle in several states, and this is the lowest that a search found in this cell.", "Spin–orbit coupling changes the gap by at most a third, and on average narrows the direct gaps by under a third of the least one, so the bands are taken not to be inverted by it.", "In our tests on oxides of tetravalent or pentavalent Cr, so narrow a gap in r²SCAN with a U was typically a quarter of HSE06's. So it may be several times too narrow, though the only one that we could set against measurement was too wide."]}, "run_times": {"relaxation_and_ground_state": ["The learned potential PET-OMat, first guess at the structure, which DFT may not use (9 atoms): 8 s on 4 vCPUs (AMD EPYC).", "r²SCAN+U single point, 7 runs: from 9 s (9 atoms, 180 k-points, light settings) to 19 s (18 atoms, 32 k-points, spin-polarised, light settings) on 4 vCPUs (AMD EPYC), summing to 1.8 min.", "r²SCAN+U single point, 7 runs (spin-polarised): from 9 s (18 atoms, 96 k-points, light settings) to 20 s (36 atoms, 48 k-points, light settings) on 16 vCPUs (AMD EPYC), summing to 93 s.", "r²SCAN+U search for the lowest filling of the orbitals, 2 runs (spin-polarised, light settings): 13 s (18 atoms, 18 k-points) and 14 s (9 atoms, 3×3×3 k-mesh) on 4 vCPUs (AMD EPYC).", "r²SCAN+U relaxation, 4 runs (spin-polarised): from 16 s (9 atoms, 448 k-points, 2 steps) to 53 s (18 atoms, 224 k-points, 3 steps) on 16 vCPUs (AMD EPYC), summing to 1.8 min.", "r²SCAN+U single point with band energies, 4 runs (18 atoms, spin-polarised): from 12 s (60 k-points, bands at 13 k-points) to 78 s (224 k-points, bands at 261 k-points) on 16 vCPUs, summing to 2.7 min.", "r²SCAN+U+SOC single point with band energies, 2 runs (18 atoms, 60 k-points): 1.9 min (bands at 13 k-points) and 6.8 min (with a search for the band edges over many further k-points) on 16 vCPUs (AMD EPYC).", "Together these used 4.1 vCPU-hours."]}}